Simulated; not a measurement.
{"formula": "Ba2MgWO6", "space_group": "Fm-3m", "property": "refractive index and optical absorption", "method": {"name": "r²SCAN by independent particles, moved to HSE06's gap, without excitons, local fields, phonons or spin–orbit coupling", "program": "dft", "known_error": "In our tests on 54 crystals with direct gaps over 1.2 eV, it missed the refractive index measured below the gap by 3% on average, while Abbe numbers were about a quarter too high, and absorption near the edge was often only half the measured."}, "notes": ["If p, d or f levels of W form a band edge, spin–orbit coupling mixes them, which can brighten a weak or forbidden transition, though not one that parity forbids.", "The onsets share the error of HSE06's gap. In our tests on 35 oxides of early transition metals to which it gave over 4 eV, HSE06's gap was always wider than the measured one, mostly an edge of absorption, by 1.0 eV on average.", "The remaining notes are on the crystal's structure and ground state.", "In a wide-gap oxide of Ti, V, Nb, Ta, Mo or W, the gap in r²SCAN is typically 0 to 15% below the measured edge of absorption, by our tests."], "values": {"refractive_index_at_long_wavelengths": 2.09, "electronic_permittivity": 4.35, "refractive_index_at_589_nm": 2.14, "abbe_number": 27, "onset_of_direct_absorption_at_1_per_μm_eV": 4.65, "onset_above_band_gap_eV": 0.31, "onset_of_direct_absorption_at_10_per_μm_eV": 4.95, "direct_absorption_at_589_nm_per_μm": 0, "efficiency_of_an_ideal_solar_cell_0.5_μm_thick_by_direct_absorption_percent": 0.0}, "structure": {"cell": {"a": 8.113}, "sites": [["Ba", "8c", 0.25, 0.25, 0.25], ["Mg", "4a", 0, 0, 0], ["W", "4b", 0.5, 0.5, 0.5], ["O", "24e", 0.262, 0, 0]], "relaxed_in": "r²SCAN", "starting_structure": "a measured one from the Crystallography Open Database"}, "ground_state": {"method": "r²SCAN", "program": "dft", "energy_above_hull_meV_per_atom": 0, "magnetic_order": "none"}, "notes_on_the_results": {"notes": ["Every transition is moved up by 1.02 eV, which makes the least direct gap 4.39 eV, as in HSE06. The band gap in HSE06 is 4.34 eV, and without phonons nothing is absorbed between the two.", "The transition across r²SCAN's least direct gap, at X, is forbidden or nearly so: its Kane energy 2|p|²/m is under 0.01 eV. The first transition at that point whose mean Kane energy is 1 eV or more lies 0.75 eV higher.", "Up to 11 eV, the mean ε₂, smoothed, has a peak of 8.1 at 5.9 eV."]}, "run_times": {"this_property": ["HSE06 single point (10 atoms, 4×4×4 k-mesh): 25 s on 16 vCPUs (AMD EPYC).", "r²SCAN single point with independent-particle optics, 2 runs (10 atoms, 5×5×5 k-mesh): 5 s (1 k-point for the optics, 32 empty bands) and 61 s (45 empty bands) on 4 vCPUs (AMD EPYC).", "Together these used 11 vCPU-minutes."]}}